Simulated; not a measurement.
{"formula": "Ag2MoI4O14", "space_group": "C2/c", "property": "the gap, split-off energies, and Rashba and valley splittings of an insulator", "method": {"name": "a study of the band edges with spin–orbit coupling, starting from the crystal as relaxed in r²SCAN", "program": "dft", "settings": {"functional": "r2SCAN"}, "run_in": "r²SCAN with spin–orbit coupling", "as_run": ["The DFT code calculated the crystal again in r²SCAN with spin–orbit coupling, self-consistently and with no atom moved."], "in_general": "The DFT code finds the band edges self-consistently with spin–orbit coupling, on the ground state's structure. A Rashba or other linear coefficient is half the slope at which the spins' branches part, from where time reversal joins them. In r²SCAN, split-off energies lie typically 5% under the measurements in Carrier and Wei (arXiv:cond-mat/0403409). One giant Rashba splitting matches Sakano's photoemission (arXiv:1205.3005). The gaps are too narrow. The DFT code gives the levels and spins. Our own scripts take their differences and slopes, and take the crystal field out of a split-off energy by Hopfield's model."}, "notes": ["The DFT code calculated the crystal again in r²SCAN with spin–orbit coupling, self-consistently and with no atom moved.", "The crystal has an inversion, which with time reversal keeps every level twofold, so no band's spins are split."], "values": {"band_gap_with_spin–orbit_coupling_in_r²SCAN_in_eV": 2.07, "split-off_energy_of_the_valence_edge_in_r²SCAN_in_eV": null, "spin_splitting_at_the_valence_edge_in_r²SCAN_in_meV": 0, "linear_coefficient_of_the_valence_edge's_spin_splitting_in_r²SCAN_in_eV_Å": 0, "share_of_Rashba's_pattern_in_the_valence_edge's_spins_in_r²SCAN_in_%": 0, "share_of_the_valence_edge's_spins_on_one_axis_in_r²SCAN_in_%": null, "overall_share_of_the_valence_edge's_spins_on_one_axis_in_r²SCAN_in_%": null, "split-off_energy_of_the_conduction_edge_in_r²SCAN_in_eV": null, "spin_splitting_at_the_conduction_edge_in_r²SCAN_in_meV": 0, "linear_coefficient_of_the_conduction_edge's_spin_splitting_in_r²SCAN_in_eV_Å": 0, "share_of_Rashba's_pattern_in_the_conduction_edge's_spins_in_r²SCAN_in_%": 0, "share_of_the_conduction_edge's_spins_on_one_axis_in_r²SCAN_in_%": null, "overall_share_of_the_conduction_edge's_spins_on_one_axis_in_r²SCAN_in_%": null, "valley_splitting_of_the_valence_edge_in_r²SCAN_in_meV": 0}, "structure": {"cell": {"a": 12.571, "b": 5.702, "c": 17.516, "beta": 99.07}, "sites": [["Ag", "8f", 0.1747, -0.0014, 0.4615], ["Mo", "4e", 0, 0.9264, 0.25], ["I", "8f", 0.0435, 0.4134, 0.5886], ["I", "8f", 0.2125, 0.5048, 0.8265], ["O", "8f", 0.0128, 0.151, 0.8592], ["O", "8f", 0.0493, 0.3062, 0.9976], ["O", "8f", 0.1093, 0.1107, 0.2552], ["O", "8f", 0.1146, 0.3707, 0.7491], ["O", "8f", 0.1224, 0.3899, 0.3907], ["O", "8f", 0.1619, 0.2553, 0.5681], ["O", "8f", 0.2362, 0.2547, 0.1213]], "relaxed_in": "r²SCAN", "starting_structure": "a measured one from the Crystallography Open Database"}, "notes_on_the_results": {"notes": ["Band gap with the coupling: 2.07 eV, indirect, from the zone-boundary point k = (1, 0, 0) to a point near k = (0.04, 0.46, 0), against 2.12 eV without it. At the valence edge's k-point the direct gap is only 99 meV wider. Here k is in the reciprocal axes of the conventional cell.", "Without the coupling, neither edge is a threefold level that lies clear of the other bands, so no split-off energy is given."]}, "run_times": {"this_calculation": ["r²SCAN+SOC single point with band energies (42 atoms, 15 k-points, with a search for the band edges over many further k-points): 47 s on 16 vCPUs (AMD EPYC)."]}}